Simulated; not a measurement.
{"formula": "Ca6Bi2AsP", "space_group": "P2_1/c", "property": "point defect", "of": {"defect": "Bi vacancy"}, "method": {"name": "r²SCAN+rVV10 supercell at one k-point, searched from several starting structures in PBEsol, corrected for its size, and set against HSE06's band edges", "program": "VASP 6.6.1, with our DFT code for the band edges and the permittivity, and pydefect 0.10.1 for the correction", "known_error": "Seven anion vacancies' levels were 0.6 eV from measured ones on average; formation energies were 0.5 eV off for Schottky and Frenkel pairs, nearly all in halides, and a like calculation of neutral oxygen vacancies was 0.8 eV off."}, "notes": ["Charges from +3 to −1 were calculated, in a supercell of 60 atoms whose images lie 10.9 Å apart. There, at one mean-value k-point, away from Γ, VASP relaxed eleven defect structures with PBEsol, and then, with r²SCAN+rVV10, the best at each charge that the defect held. A relaxation stops, often at its first step in the second functional, once it is predicted to gain under 4 meV more in the first or 8 meV in the second, and that gain is counted. One that runs out of steps may have up to 50 meV left. The size correction (after Kumagai and Oba) uses a static permittivity of 17 to 25 by axis.", "The remaining notes are on the crystal's structure and ground state.", "Without spin–orbit coupling, the gap in r²SCAN+rVV10 of a compound of Pb, Bi or Po can be far wider than the real one, as it is in PbTe and Bi₂Te₃.", "With spin–orbit coupling a gap in r²SCAN+rVV10 is usually too narrow, so it needn't be nearer the real one than the gap without."], "structure": {"cell": {"a": 7.514, "b": 7.875, "c": 13.065, "beta": 125.12}, "sites": [["Ca", "4e", 0.1447, 0.0444, 0.2525], ["Ca", "4e", 0.2504, 0.6944, 0.054], ["Ca", "4e", 0.3635, 0.1993, 0.0547], ["Bi", "4e", 0.2678, 0.0653, 0.7499], ["As", "2a", 0, 0, 0], ["P", "2d", 0.5, 0, 0.5]], "relaxed_in": "r²SCAN+rVV10", "starting_structure": "a calculated one from the Alexandria database"}, "values": {"host_band_gap_eV": 1.37, "stable_charges": [3, 2, 1, 0], "transition_levels": [{"charges": "+3/+2", "above_valence_band_eV": 0.34, "below_conduction_band_eV": 1.03}, {"charges": "+2/+1", "above_valence_band_eV": 0.71, "below_conduction_band_eV": 0.66}, {"charges": "+1/0", "above_valence_band_eV": 1.31, "below_conduction_band_eV": 0.05}], "formation_energy_with_fermi_level_at_valence_band_top_eV": {"+3": 0.24, "+2": 0.59, "+1": 1.3, "0": 2.61, "-1": 4.49}, "formation_energy_with_fermi_level_in_mid_gap_eV": 1.96, "growth_for_these_energies": {"favours_the_defect": "most", "chemical_potentials_from_elements_at_0_K_eV": {"Bi": -0.97}, "in_equilibrium_with": ["the phases into which the crystal would decompose, in its place", "solid Ca₃As₂ from our own calculations", "solid Ca₃BiAs from Alexandria", "solid Ca₅Bi₂As (structure by analogy)"]}, "opposite_growth": {"chemical_potentials_from_elements_at_0_K_eV": {"Bi": -0.52}, "in_equilibrium_with": ["the phases into which the crystal would decompose, in its place", "solid Ca₃BiAs from Alexandria", "solid Ca₄As₃ from the Materials Project", "solid Ca₅Bi₄ from our own calculations"], "adds_to_formation_energy_eV": 0.45}, "unpaired_electrons": {"+3": 0, "+2": 1, "+1": 0, "0": 1}, "capture_of_a_carrier": {"charge_before": 1, "captures": "hole", "zero_phonon_line_eV": 0.71, "relaxation_energy_eV": 0.32, "mean_phonon_energy_meV": 21, "huang_rhys_factor": 14.9, "classical_barrier_to_nonradiative_capture_eV": 0.12, "emission_peak_if_radiative_eV": 0.39, "emission_width_at_300_K_eV": 0.31}}, "ground_state": {"method": "r²SCAN+rVV10", "program": "our DFT code", "energy_above_hull_meV_per_atom": 6, "magnetic_order": "none"}, "notes_on_the_results": {"notes": ["Aligned by the mean electrostatic potential, HSE06's valence-band top lies 0.14 eV below r²SCAN+rVV10's, and its conduction-band bottom 0.06 eV below r²SCAN+rVV10's, whose gap is 1.28 eV with the supercell's settings. These values leave out spin–orbit coupling, which narrows the ground state's gap by 0.28 eV. Unless it is said below, a deep level stays put while those edges move, so its depth changes by that edge's shift.", "At a charge of +3, its 8 nearest Ca (at first 3.20 to 3.77 Å away) move by 0.3 to 0.7 Å outwards. At a charge of +2, with one unpaired electron and 43% of the atoms' spin on three Ca, two As and one Bi, its 8 nearest Ca (at first 3.20 to 3.77 Å away) move by up to 0.4 Å outwards. At a charge of +1, its 8 nearest Ca (at first 3.20 to 3.77 Å away) move by up to 0.3 Å outwards and 0.1 Å inwards. At a charge of 0, with one unpaired electron and 44% of the atoms' spin on three Ca, its 8 nearest Ca (at first 3.20 to 3.77 Å away) move by up to 0.3 Å outwards and 0.3 Å inwards.", "These energies put the crystal 6 meV per atom above its competing phases of other formulas, which is within the functional's error, so it is taken as level with them, which narrows the chemical potentials' range or fixes them.", "At a charge of +1 the defect can capture a hole from the valence-band top, which frees 0.71 eV. The atoms then move, by 5.6 amu^½ Å in mass-weighted distance, and give 0.32 eV to phonons, so the emission peaks at 0.39 eV. Of that relaxation, 0.11 eV is the correction for the cell's size, mostly for the ions' polarisation beyond it. The motion and its forces are only those within the cell. By the forces that set off that motion, the phonons' mean energy is 21 meV, and so the Huang–Rhys factor is 15. That makes the band 0.19 eV wide at half its height in the cold, and 0.31 eV at 300 K. The two states' parabolas cross 0.12 eV up, which is the classical barrier to capture without light. Any error in HSE06's gap passes into these energies. Stiff modes rule the phonons' mean energy, so the Huang–Rhys factor is a lower bound. In our tests in GaN, this method's emission peaks were 0.15 to 0.9 eV too low."]}, "run_times": {"this_property": ["Our DFT code, r²SCAN single point (20 atoms, 18 k-points): 19 s on 4 vCPUs (AMD EPYC).", "Our DFT code, r²SCAN single point (20 atoms, 72 k-points): 20 s on 16 vCPUs (AMD EPYC).", "Our DFT code, r²SCAN single point with band energies (20 atoms, 18 k-points, bands at 53 k-points): 23 s on 16 vCPUs (AMD EPYC).", "Our DFT code, r²SCAN single point with band energies (20 atoms, 18 k-points, bands at 5 k-points): 26 s on 4 vCPUs (AMD EPYC).", "Our DFT code, HSE06 single point (20 atoms, 24 k-points): 3.4 min on 32 vCPUs (Intel Xeon).", "Our DFT code, r²SCAN single point with band energies (20 atoms, 36 k-points, bands at 4 k-points): 7 s on 16 vCPUs (AMD EPYC).", "Our DFT code, r²SCAN DFPT Γ-point phonons, permittivity and Born charges with their ground state (20 atoms, 36 k-points, further k-points of its own for the field's response): 4.8 min on 16 vCPUs (Intel Xeon).", "pydefect, finite-size charge corrections, 14 runs: 2 s each on 4 vCPUs (AMD EPYC), summing to 28 s.", "Its runs, timed or not, include those on the perfect crystal, and any on an element, but not those behind its hull of competing phases."]}}